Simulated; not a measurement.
{"formula": "ScNiAl", "space_group": "Pnma", "property": "electric field gradients and quadrupole couplings", "method": {"name": "r²SCAN", "program": "our DFT code", "known_error": "In our tests on 74 crystals, 83 quadrupole couplings of various elements lay typically 10% from the measured ones, and within 25% four times in five, though small ones can be far off."}, "notes": ["The gradients are for atoms at rest. Vzz is the tensor's principal value of largest size. A coupling is the size of eQVzz/h, for the isotope's tabulated quadrupole moment Q (Stone, IAEA, INDC(NDS)-0833, 2021).", "The gradient at Ni is less sure than the known error says. In our repeats of gradients over 0.3 × 10²¹ V/m² that passed our other checks, our DFT code's and VASP's sizes differed by over a quarter at 17 of 48 sites of Ni and 12 of 44 of Ir, against 4% of all others."], "caution": "Some of these results are doubtful; see the notes after them.", "values": {"sites": {"Sc": {"Vzz_1e21_V_per_m2": 2.21, "asymmetry": 0.24, "isotope": "45Sc", "quadrupole_coupling_size_MHz": 11.8, "highest_NQR_line_MHz": 2.51}, "Ni": {"Vzz_1e21_V_per_m2": 5.64, "asymmetry": 0.98, "isotope": "61Ni", "quadrupole_coupling_size_MHz": 22.1, "highest_NQR_line_MHz": 12.7}, "Al": {"Vzz_1e21_V_per_m2": 1.33, "asymmetry": 0.96, "Vzz_axis": "at 29° to its shortest bond (to Ni)", "isotope": "27Al", "quadrupole_coupling_size_MHz": 4.7, "highest_NQR_line_MHz": 1.25}}}, "structure": {"cell": {"a": 6.268, "b": 4.122, "c": 7.321}, "sites": [["Sc", "4c", 0.0317, 0.25, 0.177], ["Ni", "4c", 0.2625, 0.25, 0.8786], ["Al", "4c", 0.1439, 0.25, 0.5592]], "relaxed_in": "r²SCAN", "starting_structure": "a calculated one from the Open Quantum Materials Database"}, "ground_state": {"method": "r²SCAN", "program": "our DFT code", "energy_above_hull_meV_per_atom": 0, "magnetic_order": "none"}, "notes_on_the_results": {"notes": ["By Löwdin's projections, Al's p orbital along the axis of Vzz holds 0.83 electrons, and the two across it 0.93 each on average. These counts move charge from anions to cations, so they compare only between sites with like neighbours, and to about 0.03 electron. In our tests an imbalance of under 0.2 electron followed the gradient poorly.", "At Sc and Ni, a coarser mesh of k-points may change the gradient by up to a quarter, or by 0.04 × 10²¹ V/m² where it is small.", "Where the asymmetry is near 1, Vzz's sign and axis say little."]}, "run_times": {"this_property": ["Our DFT code, r²SCAN single point with electric field gradients (12 atoms, 924 k-points): 20 s on 16 vCPUs (AMD EPYC).", "Our DFT code, r²SCAN single point with electric field gradients (12 atoms, 450 k-points): 27 s on 4 vCPUs (AMD EPYC).", "Our DFT code, r²SCAN single point (12 atoms, 450 k-points): 33 s on 4 vCPUs (AMD EPYC).", "Together these used 9.3 vCPU-minutes."]}}